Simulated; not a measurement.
{"formula": "Au3Ga", "space_group": "Cmcm", "property": "relaxed structure and formation energy", "method": {"name": "r²SCAN", "program": "dft", "known_error": "On alloys and other crystals with few anions or none in our tests, it missed measured formation enthalpies by 0.05 eV per atom and volumes by 1.5% on average. Its competing phases and elements may have used any of our builds. Put on one zero, their energies agreed within 0.13 meV per atom in nine of ten, but about one magnetic run in fifty ended in another state."}, "notes": ["The values with spin–orbit coupling rest on a further run, with no atom moved. All the others leave it out.", "The hull is built from a list of measured and predicted phases of these elements, in the same method. Most of those were relaxed by a learned potential and then loosely by DFT, which in a few left the potential's cell as it was.", "In our tests the cohesive energies of 22 transition metals missed by 0.4 eV per atom on average, and a compound carries its elements' errors in proportion.", "The states at the Fermi level are averaged over about 0.1 eV.", "A label such as Au1 counts that element's sites, in the structure's order.", "The formation energy is relative to fcc Au and α-Ga."], "values": {"formation_energy_eV_per_atom": -0.094, "energy_above_hull_meV_per_atom": 23, "cohesive_energy_eV_per_atom": 3.37, "band_gap_eV": 0.0, "states_at_fermi_level_per_eV_per_atom": 0.23, "unenhanced_sommerfeld_coefficient_mJ_per_K2_per_mol_of_atoms": 0.55, "density_g_per_cm3": 15.72, "volume_Å3_per_atom": 17.45, "magnetic_order": "none", "formation_energy_with_spin_orbit_eV_per_atom": -0.095, "band_gap_with_spin_orbit_eV": 0.0, "states_at_fermi_level_with_spin_orbit_per_eV_per_atom": 0.24, "dimensions_of_bonding": 3, "is_polar": false, "nearest_neighbours_Å": {"Au–Ga": 2.66}, "neighbours": {"Au1": "2 Ga at 2.75 Å and 10 Au (4 at 2.86, 4 at 3.00 and 2 at 3.29 Å)", "Au2": "3 Ga at 2.66 Å and 8 Au at 2.83 to 3.29 Å", "Ga": "8 Au (6 at 2.66 and 2 at 2.75 Å)"}, "shortest_distances_of_other_pairs_Å": {"Ga–Ga": 3.29}, "lowest_mixture_of_other_formulas": [{"formula": "Au3Ga2", "space_group": "Pnma", "share_of_atoms": 0.625, "formation_energy_eV_per_atom": -0.187, "structure_is_from": "Alexandria"}, {"formula": "Au", "share_of_atoms": 0.375}], "energy_above_that_mixture_meV_per_atom": 23}, "structure": {"cell": {"a": 3.287, "b": 11.663, "c": 7.282}, "sites": [["Au", "4c", 0, 0.0572, 0.25], ["Au", "8f", 0, 0.3791, 0.0553], ["Ga", "4c", 0, 0.7466, 0.25]], "relaxed_in": "r²SCAN", "before_relaxation": {"source": "a calculated one from the Alexandria database", "space_group": "Cmcm", "cell": {"a": 3.226, "b": 12.016, "c": 7.426}, "sites": [["Au", "4c", 0, 0.055, 0.25], ["Au", "8f", 0, 0.3793, 0.0564], ["Ga", "4c", 0, 0.7433, 0.25]]}}, "notes_on_the_results": {"notes": ["DFT reaches this structure both by itself and after a learned potential has taken the relaxation's first steps. No distortion of lower symmetry was looked for, except any that an order of spins or orbitals brings, so the crystal may be unstable against one.", "Another structure of this formula, one built by analogy with a form of Au₃In, in space group Pmmn, lies 42 meV per atom above the crystal.", "No lower state came from starting with parallel spins."]}, "run_times": {"relaxation_and_ground_state": ["The learned potential PET-MAD, first guess at the structure, which DFT may not use (8 atoms): 11 s on 4 vCPUs (AMD EPYC).", "r²SCAN single point, 6 runs (8 atoms): from 11 s (81 k-points, spin-polarised) to 20 s (600 k-points) on 4 vCPUs (AMD EPYC), summing to 88 s.", "r²SCAN relaxation, 3 runs (8 atoms): from 8 s (288 k-points, 2 steps) to 16 s (600 k-points, 7 steps) on 16 vCPUs (AMD EPYC), summing to 36 s.", "r²SCAN relaxation (8 atoms, 120 k-points, 5 steps): 16 s on 4 vCPUs (AMD EPYC).", "r²SCAN single point with band energies (8 atoms, 400 k-points, bands at 286 k-points): 9 s on 16 vCPUs (AMD EPYC).", "r²SCAN single point with density of states (8 atoms, 144 k-points, 1,152-point k-mesh for the density of states): 14 s on 4 vCPUs (AMD EPYC).", "r²SCAN+SOC single point with density of states (8 atoms, 144 k-points, 1,152-point k-mesh for the density of states): 22 s on 16 vCPUs (AMD EPYC).", "Together these used 26 vCPU-minutes."]}}